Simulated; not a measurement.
{"formula": "C19H18O", "space_group": "Cc", "property": "relaxed structure and formation energy", "method": {"name": "r²SCAN+rVV10", "program": "dft", "known_error": "On molecular and organic crystals with hydrogen in our tests, none with a Hubbard U, it put 14 formation energies 0.1 eV per atom below their measured enthalpies, and made volumes 5% too small, on average. Its competing phases and elements may have used any of our builds. Put on one zero, their energies agreed within 0.13 meV per atom in nine of ten, but about one magnetic run in fifty ended in another state."}, "notes": ["The hull is built from a list of measured and predicted phases of these elements, in the same method. Most of those were relaxed by a learned potential and then loosely by DFT, which in a few left the potential's cell as it was.", "The formation energy leaves out zero-point energy, which matters with so much hydrogen.", "The cohesive energy is relative to free atoms, and not to free molecules.", "An organic compound can lie far above the hull and still keep, since its bonds change only over high barriers.", "The groups are judged by their atoms' distances, and leave out bonds to metals.", "A label such as C1 counts that element's sites, in the structure's order.", "The formation energy is relative to graphite, H₂ molecules and O₂ molecules.", "Our list of phases has no other structure of this formula, so none was compared.", "In a crystal of molecules, the gap in r²SCAN+rVV10 was typically 35 to 45% narrower than by G₀W₀ in our tests."], "values": {"formation_energy_eV_per_atom": -0.023, "energy_above_hull_meV_per_atom": 197, "cohesive_energy_eV_per_atom": 5.06, "band_gap_eV": 3.69, "gap_is_direct": true, "least_direct_gap_eV": 3.69, "density_g_per_cm3": 1.26, "volume_Å3_per_atom": 9.07, "magnetic_order": "none", "covalent_groups_of_non_metals_per_formula_unit": {"C19H18O": 1}, "dimensions_of_bonding": 0, "is_polar": true, "nearest_neighbours_Å": {"C–H": 1.08, "C–O": 1.21, "C–C": 1.33}, "neighbours": {"C1, C5, C6, C7, C8, C9, C10, C11, C12, C15 and C16": "1 H at 1.08 to 1.09 Å and 2 C at 1.33 to 1.48 Å (C–C–C 119 to 126°)", "C2 and C13": "3 C at 1.39 to 1.50 Å", "C3": "1 H at 1.11 Å, 1 O at 1.21 Å and 1 C at 1.50 Å (O–C–C 125°)", "C4 and C14": "2 H at 1.08 to 1.10 Å (107 to 114° apart) and 2 C at 1.50 to 1.52 Å (C–C–C 61 to 110°)", "C17 and C19": "4 C at 1.48 to 1.53 Å", "C18": "2 H at 1.08 Å (117° apart) and 1 C at 1.33 Å", "H1, H2, H3, H4, H5, H6, H7, H8, H9, H10, H11, H12, H13, H14, H15, H16, H17 and H18": "1 C at 1.08 to 1.11 Å", "O": "1 C at 1.21 Å"}, "lowest_mixture_of_other_formulas": [{"formula": "CH4", "space_group": "I-43m", "share_of_atoms": 0.526, "formation_energy_eV_per_atom": -0.258, "structure_is_from": "the Materials Project"}, {"formula": "C", "share_of_atoms": 0.395}, {"formula": "H2O", "space_group": "R-3", "share_of_atoms": 0.079, "formation_energy_eV_per_atom": -1.067, "structure_is_from": "the Materials Project"}], "energy_above_that_mixture_meV_per_atom": 197}, "structure": {"cell": {"a": 14.073, "b": 12.494, "c": 9.177, "beta": 121.36}, "sites": [["C", "4a", 0, 0.03, 0], ["C", "4a", 0.0108, 0.0718, 0.4479], ["C", "4a", 0.0313, 0.3105, 0.8007], ["C", "4a", 0.0483, 0.2606, 0.6675], ["C", "4a", 0.0826, 0.1064, 0.0461], ["C", "4a", 0.1065, 0.0962, 0.4445], ["C", "4a", 0.1772, 0.0821, 0.0407], ["C", "4a", 0.1892, 0.0198, 0.4908], ["C", "4a", 0.2051, 0.4051, 0.4254], ["C", "4a", 0.2316, 0.3289, 0.3415], ["C", "4a", 0.2644, 0.4092, 0.6028], ["C", "4a", 0.3171, 0.2565, 0.4368], ["C", "4a", 0.3511, 0.3374, 0.6989], ["C", "4a", 0.3618, 0.3383, 0.9888], ["C", "4a", 0.3771, 0.261, 0.6139], ["C", "4a", 0.3868, 0.1467, 0.9153], ["C", "4a", 0.4186, 0.348, 0.8897], ["C", "4a", 0.4352, 0.0506, 0.9582], ["C", "4a", 0.4389, 0.2486, 1.0006], ["H", "4a", 0.0202, 0.462, 0.5616], ["H", "4a", 0.0818, 0.1802, 0.7149], ["H", "4a", 0.0728, 0.1847, 0.0873], ["H", "4a", 0.1115, 0.3043, 0.6563], ["H", "4a", 0.1165, 0.1754, 0.4057], ["H", "4a", 0.1389, 0.4624, 0.354], ["H", "4a", 0.1864, 0.3271, 0.2033], ["H", "4a", 0.2412, 0.1421, 0.074], ["H", "4a", 0.2631, 0.0395, 0.4877], ["H", "4a", 0.2441, 0.4696, 0.6676], ["H", "4a", 0.2732, 0.3227, 0.9205], ["H", "4a", 0.3019, 0.1521, 0.8071], ["H", "4a", 0.3367, 0.1954, 0.3725], ["H", "4a", 0.3902, -0.0195, 0.8853], ["H", "4a", 0.3914, 0.3887, 0.1006], ["H", "4a", 0.4437, 0.2043, 0.6872], ["H", "4a", 0.4267, 0.4507, 0.505], ["H", "4a", 0.4501, 0.2094, 0.2871], ["O", "4a", 0.0982, 0.366, 0.9174]], "relaxed_in": "r²SCAN+rVV10", "before_relaxation": {"source": "a measured one from the Crystallography Open Database", "space_group": "Cc", "cell": {"a": 14.631, "b": 12.773, "c": 9.374, "beta": 121.93}, "sites": [["C", "4a", 0, 0.0223, 0], ["C", "4a", 0.0065, 0.076, 0.4465], ["C", "4a", 0.0262, 0.3115, 0.7948], ["C", "4a", 0.0388, 0.2607, 0.663], ["C", "4a", 0.0807, 0.0951, 0.0442], ["C", "4a", 0.0973, 0.1005, 0.442], ["C", "4a", 0.17, 0.0696, 0.0379], ["C", "4a", 0.1777, 0.0286, 0.4867], ["C", "4a", 0.2045, 0.4017, 0.4334], ["C", "4a", 0.2295, 0.3322, 0.3502], ["C", "4a", 0.2629, 0.4045, 0.6068], ["C", "4a", 0.3134, 0.2646, 0.4399], ["C", "4a", 0.3482, 0.3371, 0.7001], ["C", "4a", 0.361, 0.3383, 0.9856], ["C", "4a", 0.3738, 0.2662, 0.6143], ["C", "4a", 0.3796, 0.1509, 0.9113], ["C", "4a", 0.4153, 0.3465, 0.888], ["C", "4a", 0.4239, 0.0573, 0.953], ["C", "4a", 0.4336, 0.2494, 0.9984], ["H", "4a", 0.0069, 0.455, 0.5424], ["H", "4a", 0.07, 0.1917, 0.7013], ["H", "4a", 0.0747, 0.1617, 0.0785], ["H", "4a", 0.0882, 0.3018, 0.6463], ["H", "4a", 0.1039, 0.167, 0.408], ["H", "4a", 0.1475, 0.4479, 0.3733], ["H", "4a", 0.1901, 0.3305, 0.2333], ["H", "4a", 0.2243, 0.1185, 0.0681], ["H", "4a", 0.2377, 0.0467, 0.4822], ["H", "4a", 0.2445, 0.4526, 0.6619], ["H", "4a", 0.284, 0.3256, 0.923], ["H", "4a", 0.3091, 0.1554, 0.8202], ["H", "4a", 0.3303, 0.2165, 0.3829], ["H", "4a", 0.3849, 0.004, 0.8984], ["H", "4a", 0.3867, 0.3835, 0.0828], ["H", "4a", 0.431, 0.2201, 0.6732], ["H", "4a", 0.4406, 0.4598, 0.5065], ["H", "4a", 0.4594, 0.196, 0.2835], ["O", "4a", 0.0911, 0.3597, 0.9112]]}}, "measured": ["Measured at an unlisted temperature: a = 14.631 Å, b = 12.773 Å, c = 9.374 Å and β = 121.93° (Wang et al., Chemical communications (Cambridge, England), 2009; COD 7104631). The relaxed volume is 7.3% smaller. In the measured cell, the relaxed fractional coordinates put every atom but H within 0.17 Å of its measured place, and every H within 0.34 Å. A measured place of H is often rough, above all where it was found with X-rays, which hardly see H and put it too near the atom that it is bonded to."], "notes_on_the_results": {"notes": ["DFT reaches this structure both by itself and after a learned potential has taken the relaxation's first steps. No distortion of lower symmetry was looked for, except any that an order of spins or orbitals brings, so the crystal may be unstable against one.", "Its volume ends 7% smaller than in the measured structure from which it began. The calculation leaves out thermal and zero-point expansion.", "The strongest bonds, judged by their lengths, form separate C₁₉H₁₈O groups, and the shortest contact between those is H–H at 2.12 Å. Between atoms other than H it is C–O at 3.21 Å.", "No moments survive from a start with parallel spins.", "The band gap is direct, at Γ. The conduction bands are as low at a point near k = (0, 0.5, 0), to within 0.01 eV. Here k is in the reciprocal axes of the conventional cell."]}, "run_times": {"relaxation_and_ground_state": ["The learned potential PET-MAD, first guess at the structure, which DFT may not use (76 atoms): 34 s on 4 vCPUs (Intel Xeon).", "r²SCAN+rVV10 single point, 2 runs (76 atoms, 18 k-points, spin-polarised): 30 to 43 s each on 16 vCPUs (Intel Xeon).", "r²SCAN+rVV10 relaxation, 3 runs (76 atoms): from 43 s (60 k-points, 2 steps) to 56 s (18 k-points, 11 steps) on 16 vCPUs (Intel Xeon), summing to 2.5 min.", "r²SCAN+rVV10 single point with band energies, 2 runs (76 atoms, 18 k-points): 39 s (bands at 45 k-points) and 45 s (bands at 22 k-points) on 16 vCPUs (Intel Xeon).", "Together these used 85 vCPU-minutes."]}}